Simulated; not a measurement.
{"formula": "CaPd", "space_group": "Cmcm", "property": "plasma frequency and Fermi velocity", "method": {"name": "r²SCAN", "program": "The DFT code and BoltzTraP2 26.3.1", "known_error": "In our tests on 28 metals, its plasma frequencies missed the measured ones by 13% in the median and were mostly too high, most of all in the magnets Fe and FeSn, at 1.7 and 2.6 times the measured."}, "notes": ["BoltzTraP2 interpolated the bands from 2531 irreducible k-points. The sums over the Fermi surface are at 300 K, without spin–orbit coupling. The plasma frequency is Drude's, unscreened. All electrons are taken to have one mean free path λ, which isn't calculated. Correlations that make electrons heavier are left out."], "structure": {"cell": {"a": 3.928, "b": 10.751, "c": 4.393}, "sites": [["Ca", "4c", 0, 0.1398, 0.25], ["Pd", "4c", 0, 0.4229, 0.25]], "relaxed_in": "r²SCAN", "starting_structure": "a calculated one from the Alexandria database"}, "values": {"plasma_frequency_eV": 3.07, "rms_fermi_velocity_1e5_m_per_s": 5.29, "resistivity_times_mean_free_path_1e-16_ohm_m2": 31.7, "lowest_plasma_frequency_eV": 2.62, "highest_plasma_frequency_eV": 3.57, "resistivity_times_mean_free_path_along_best_axis_1e-16_ohm_m2": 24.5, "resistivity_times_mean_free_path_along_worst_axis_1e-16_ohm_m2": 49.1}, "ground_state": {"method": "r²SCAN", "program": "dft", "energy_above_hull_meV_per_atom": 0, "magnetic_order": "none"}, "notes_on_the_results": {"notes": ["The plasma frequency is 3.57 eV along c, 2.93 along b and 2.62 along a, with a root mean square of 3.07. On their own k-mesh, these sums have 0.30 states per eV and atom at the Fermi level.", "The resistivity times λ is 24.5 × 10⁻¹⁶ Ω m² along c, 29.8 along b and 49.1 along a, with a harmonic mean of 31.7."]}, "run_times": {"this_property": ["r²SCAN single point with band energies, 5 runs (4 atoms, 480 k-points): from 11 s (bands at 150 k-points) to 15 s (bands at 320 k-points) on 4 vCPUs (AMD EPYC), summing to 65 s.", "r²SCAN single point with band energies, 3 runs (4 atoms, 480 k-points): from 9 s (bands at 968 k-points) to 9 s (bands at 1,265 k-points) on 16 vCPUs (AMD EPYC), summing to 27 s.", "BoltzTraP2, band interpolation and Boltzmann transport, 4 runs (4 atoms, 3 bands): from 6 s (150 irreducible k-points) to 30 s (2,531 irreducible k-points) on 4 vCPUs (AMD EPYC), summing to 50 s.", "Together these used 15 vCPU-minutes."]}}